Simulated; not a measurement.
{"formula": "SrFeRhP2", "space_group": "I-4m2", "property": "magnetic ordering temperature, exchange couplings and magnons", "method": {"name": "r²SCAN linear response, with a classical Monte Carlo", "program": "The DFT code and UppASD 6.0.2"}, "notes": ["The spins are turned slightly, with all the electrons free to relax, and the energy is mapped on E = −Σ J e·e over pairs of unit vectors, so a positive J favours parallel spins.", "The Curie–Weiss temperature is much rougher than an ordering temperature, and can have the wrong sign where couplings compete.", "A coupling's neighbours are the number of such pairs that an atom of its first site has, on average.", "The remaining notes are on the crystal's structure and ground state.", "r²SCAN puts the magnetic metals Cr, Fe and Co too low in energy beside many of their compounds, so one that has been made can seem unstable, most of all where that element is among its competing phases.", "r²SCAN can give a metal moments that are too large, or that the real one lacks, and can choose the wrong order."], "caution": "Some of these results are doubtful; see the notes after them.", "values": {"neel_temperature_K": 307, "mean_field_temperature_K": 626, "curie_weiss_temperature_K": -868, "model_keeps_the_order": true, "magnon_bandwidth_meV": 150, "fastest_magnon_speed_km_per_s": 77, "mean_spins_with_what_they_induce_μB": {"Fe": 2.1}, "chief_couplings": [{"pair": "Fe–Fe", "distance_Å": 3.98, "neighbours": 4, "spins": "opposed", "J_meV": -46.6}, {"pair": "Fe–Fe", "distance_Å": 5.62, "neighbours": 2, "spins": "parallel", "J_meV": -9.7}, {"pair": "Fe–Fe", "distance_Å": 5.62, "neighbours": 2, "spins": "parallel", "J_meV": -2.1}, {"pair": "Fe–Fe", "distance_Å": 6.39, "neighbours": 4, "spins": "opposed", "J_meV": 1.0}, {"pair": "Fe–Fe", "distance_Å": 6.39, "neighbours": 4, "spins": "parallel", "J_meV": 0.4}, {"pair": "Fe–Fe", "distance_Å": 7.95, "neighbours": 4, "spins": "parallel", "J_meV": -2.7}, {"pair": "Fe–Fe", "distance_Å": 8.89, "neighbours": 4, "spins": "opposed", "J_meV": -1.7}, {"pair": "Fe–Fe", "distance_Å": 8.89, "neighbours": 4, "spins": "opposed", "J_meV": -1.1}]}, "structure": {"cell": {"a": 3.975, "c": 11.474}, "sites": [["Sr", "2a", 0, 0, 0], ["Fe", "2c", 0, 0.5, 0.25], ["Rh", "2d", 0, 0.5, 0.75], ["P", "4e", 0, 0, 0.3514]], "relaxed_in": "r²SCAN", "starting_structure": "a calculated one from the Open Quantum Materials Database"}, "ground_state": {"method": "r²SCAN", "program": "dft", "energy_above_hull_meV_per_atom": 45, "magnetic_order": "antiferromagnetic"}, "notes_on_the_results": {"notes": ["The state that began with all its spins parallel has lost its moments, and lies 82 meV per spin above this order in r²SCAN, which is far less than parallel spins do in the model. So its spins don't follow the model, and none of these values can be relied on.", "In this calculation it is a metal.", "All of one atom's couplings add up to: Fe +160 meV. In such a sum each counts as positive where it favours this order. The model fades them out between 12 and 24 Å, and each sum is of the faded ones, though the chief couplings are given whole. In the model, parallel spins lie 193 meV per spin above this order, with the structure held.", "In the model this order is stable against every small turn, so no spiral, canting or other order lies lower. But the DFT code, with all the couplings that its k-mesh gives and none faded out, warned that the order is unstable. So it is doubtful that the order holds, though the model keeps it.", "The magnons are from linear spin-wave theory without anisotropy. The long waves' speed in the slowest direction couldn't be settled. The higher magnons would be broadened by the electrons' spin flips.", "The response is on a k-mesh of 675 points, with a smearing of 0.1 eV.", "A metal's distant couplings converge slowly. In our test on 142 metals of up to 16 atoms, by the force theorem, a k-mesh 1.5 times as fine, with the couplings faded out by 36 Å, changed the mean-field temperature by a median 1%. It changed those stiffnesses and magnon speeds that we would give as values by a median 3%, and one in ten by over 14%, and it reversed the order's stability against small turns in 9 of the metals."]}, "run_times": {"this_property": ["r²SCAN single point (10 atoms, 96 k-points, spin-polarised, light settings): 14 s on 4 vCPUs (AMD EPYC).", "r²SCAN single point with exchange couplings (10 atoms, 675 k-points, spin-polarised): 9.2 min on 16 vCPUs (Intel Xeon).", "UppASD, classical Heisenberg Monte Carlo temperature scan with the model's ground state and spin waves (2 spins and 636 couplings per cell, supercells of some thousands of spins): 6.8 min on 2 vCPUs (AMD EPYC).", "Together these used 2.7 vCPU-hours."]}}